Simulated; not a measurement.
{"formula": "CrTaNbO6", "space_group": "P4_2nm", "property": "infrared spectrum", "method": {"name": "PBEsol+U (U = 2.8 eV on Cr and 3.5 eV on Nb), from the harmonic vibrations at Γ and the Born charges", "program": "dft", "known_error": "In our tests of r²SCAN on 200 measured infrared and Raman lines of 41 crystals, half of the frequencies were within 1.6% and nine in ten within 7%, soft ones worst, but no intensity was compared with a measurement; none of those tests was on a magnet or was in PBEsol+U."}, "notes": ["By symmetry, the optical modes are 3B1 + 9B2, seen in Raman spectra alone; 8A1 + 14E, seen in both Raman and infrared spectra; and 3A2, seen in neither.", "Only a few kinds of bond are examined in naming a mode's motion, so it may also stretch others.", "The magnetic order has less symmetry than the atoms, and the modes are averaged over its domains, so any splitting that it causes is left out.", "The lines are at their harmonic, transverse frequencies. Stability away from Γ wasn't calculated. Intensities are areas, averaged over directions and for a mole of the formula as it's written. A relative one has the largest as 100, and is null where symmetry forbids the line. Brackets give the direction of the field that is absorbed. Only the main shares of the kinetic energy are given.", "The values leave out spin–orbit coupling.", "The remaining notes are on the crystal's structure and ground state.", "r²SCAN+U can choose the wrong magnetic order, or give one to a crystal that really has none."], "caution": "Some of these results are doubtful; see the notes after them.", "values": {"infrared_active_lines": 22, "strongest_line_cm-1": 472, "its_intensity_km_per_mol": 2544, "total_intensity_km_per_mol": 12923, "highest_polar_longitudinal_frequency_cm-1": 775, "lines": [{"frequency_cm-1": 77, "symmetry": "E (⊥ c)", "relative_intensity": 2, "raman_active": true, "kinetic_energy": "Ta 73%, Nb 22%"}, {"frequency_cm-1": 141, "symmetry": "B1", "relative_intensity": null, "raman_active": true, "kinetic_energy": "O 100%"}, {"frequency_cm-1": 142, "symmetry": "B2", "relative_intensity": null, "raman_active": true, "kinetic_energy": "Ta 67%, Nb 19%"}, {"frequency_cm-1": 157, "symmetry": "E (⊥ c)", "relative_intensity": 0, "raman_active": true, "kinetic_energy": "Nb 49%, Cr 28%, O 15%"}, {"frequency_cm-1": 198, "symmetry": "A2", "relative_intensity": null, "raman_active": false, "kinetic_energy": "O 100%"}, {"frequency_cm-1": 204, "symmetry": "E (⊥ c)", "relative_intensity": 27, "raman_active": true, "kinetic_energy": "Ta 52%, O 25%, Nb 16%"}, {"frequency_cm-1": 216, "symmetry": "B2", "relative_intensity": null, "raman_active": true, "kinetic_energy": "Nb 50%, Ta 24%, O 18%"}, {"frequency_cm-1": 230, "symmetry": "E (⊥ c)", "relative_intensity": 56, "raman_active": true, "kinetic_energy": "Nb 47%, O 43%"}, {"frequency_cm-1": 235, "symmetry": "A1 (∥ c)", "relative_intensity": 18, "raman_active": true, "kinetic_energy": "Ta 54%, Nb 25%, O 16%"}, {"frequency_cm-1": 246, "symmetry": "A2", "relative_intensity": null, "raman_active": false, "kinetic_energy": "O 100%"}, {"frequency_cm-1": 261, "symmetry": "E (⊥ c)", "relative_intensity": 2, "raman_active": true, "kinetic_energy": "O 88%"}, {"frequency_cm-1": 292, "symmetry": "E (⊥ c)", "relative_intensity": 10, "raman_active": true, "kinetic_energy": "O 64%"}, {"frequency_cm-1": 306, "symmetry": "A1 (∥ c)", "relative_intensity": 43, "raman_active": true, "kinetic_energy": "Nb 49%, O 26%, Cr 23%"}, {"frequency_cm-1": 316, "symmetry": "B2", "relative_intensity": null, "raman_active": true, "kinetic_energy": "Cr 65%, O 18%, Nb 16%"}, {"frequency_cm-1": 324, "symmetry": "B1", "relative_intensity": null, "raman_active": true, "kinetic_energy": "O 100%"}, {"frequency_cm-1": 325, "symmetry": "E (⊥ c)", "relative_intensity": 18, "raman_active": true, "kinetic_energy": "Cr 53%, O 42%"}, {"frequency_cm-1": 344, "symmetry": "E (⊥ c)", "relative_intensity": 23, "raman_active": true, "kinetic_energy": "Cr 54%, O 33%"}, {"frequency_cm-1": 372, "symmetry": "B1", "relative_intensity": null, "raman_active": true, "kinetic_energy": "O 100%"}, {"frequency_cm-1": 396, "symmetry": "A1 (∥ c)", "relative_intensity": 92, "raman_active": true, "kinetic_energy": "Cr 58%, O 41%", "motion": "stretches Cr–O"}, {"frequency_cm-1": 401, "symmetry": "A2", "relative_intensity": null, "raman_active": false, "kinetic_energy": "O 100%"}, {"frequency_cm-1": 418, "symmetry": "E (⊥ c)", "relative_intensity": 0, "raman_active": true, "kinetic_energy": "O 93%", "motion": "stretches Ta–O"}, {"frequency_cm-1": 444, "symmetry": "E (⊥ c)", "relative_intensity": 2, "raman_active": true, "kinetic_energy": "O 90%", "motion": "stretches Cr–O"}, {"frequency_cm-1": 455, "symmetry": "B2", "relative_intensity": null, "raman_active": true, "kinetic_energy": "O 91%", "motion": "stretches Cr–O"}, {"frequency_cm-1": 472, "symmetry": "E (⊥ c)", "relative_intensity": 100, "raman_active": true, "kinetic_energy": "O 93%"}, {"frequency_cm-1": 484, "symmetry": "E (⊥ c)", "relative_intensity": 4, "raman_active": true, "kinetic_energy": "O 96%", "motion": "stretches Cr–O"}, {"frequency_cm-1": 495, "symmetry": "A1 (∥ c)", "relative_intensity": 0, "raman_active": true, "kinetic_energy": "O 96%"}, {"frequency_cm-1": 515, "symmetry": "A1 (∥ c)", "relative_intensity": 0, "raman_active": true, "kinetic_energy": "O 100%"}, {"frequency_cm-1": 536, "symmetry": "E (⊥ c)", "relative_intensity": 71, "raman_active": true, "kinetic_energy": "O 97%", "motion": "stretches Ta–O"}, {"frequency_cm-1": 551, "symmetry": "B2", "relative_intensity": null, "raman_active": true, "kinetic_energy": "O 94%"}, {"frequency_cm-1": 574, "symmetry": "B2", "relative_intensity": null, "raman_active": true, "kinetic_energy": "O 95%", "motion": "stretches Ta–O and Cr–O"}, {"frequency_cm-1": 617, "symmetry": "A1 (∥ c)", "relative_intensity": 0, "raman_active": true, "kinetic_energy": "O 100%", "motion": "stretches Ta–O and Cr–O"}, {"frequency_cm-1": 624, "symmetry": "B2", "relative_intensity": null, "raman_active": true, "kinetic_energy": "O 88%", "motion": "stretches Cr–O"}, {"frequency_cm-1": 636, "symmetry": "E (⊥ c)", "relative_intensity": 33, "raman_active": true, "kinetic_energy": "O 94%", "motion": "stretches Cr–O and Ta–O"}, {"frequency_cm-1": 678, "symmetry": "A1 (∥ c)", "relative_intensity": 3, "raman_active": true, "kinetic_energy": "O 99%", "motion": "stretches Cr–O and Ta–O"}, {"frequency_cm-1": 687, "symmetry": "B2", "relative_intensity": null, "raman_active": true, "kinetic_energy": "O 90%", "motion": "stretches Ta–O"}, {"frequency_cm-1": 771, "symmetry": "A1 (∥ c)", "relative_intensity": 1, "raman_active": true, "kinetic_energy": "O 99%", "motion": "stretches Ta–O"}, {"frequency_cm-1": 804, "symmetry": "B2", "relative_intensity": null, "raman_active": true, "kinetic_energy": "O 99%", "motion": "stretches Ta–O"}]}, "structure": {"cell": {"a": 4.692, "c": 9.154}, "sites": [["Cr", "2a", 0, 0, 0], ["Ta", "2a", 0, 0, 0.3391], ["Nb", "2a", 0, 0, 0.6646], ["O", "4c", 0.2031, 0.2031, 0.4954], ["O", "4c", 0.1969, 0.1969, 0.1686], ["O", "4c", 0.1995, 0.1995, 0.8368]], "relaxed_in": "r²SCAN+U (U = 1 eV on Cr)", "starting_structure": "a calculated one from the Alexandria database"}, "ground_state": {"method": "r²SCAN+U", "program": "dft", "energy_above_hull_meV_per_atom": 16, "magnetic_order": "antiferromagnetic", "kind_of_order_is_decided_in_this_method": false}, "notes_on_the_results": {"notes": ["In r²SCAN+U the gap is under 0.3 eV, so the crystal was relaxed again in PBEsol+U, with a U of 2.8 eV on Cr and 3.5 eV on Nb. These results are for that crystal, and the structure that is given is the one from which it began. The new cell is 0.2% smaller, and its gap on the k-mesh is 1.21 eV.", "The second strongest line, at 396 cm⁻¹, is 92% as strong as the strongest, so a small error could make them change places.", "The Born charges, as means over directions and each element's atoms, are 3.55 for Cr, 7.49 for Ta, 5.40 for Nb and −2.74 for O. A line's dipole needn't follow from the mean Born charges, since their principal values run from 3.78 to 7.28 for Nb and from −4.91 to −1.14 for O.", "The remaining notes are on the crystal's structure and ground state.", "The ground state's band edges weren't searched for again with spin–orbit coupling, so its gap with that may be too wide.", "The crystal has moments on Nb, which has no U, and in our tests on such compounds so narrow a gap in r²SCAN+U was typically a seventh of HSE06's."]}, "run_times": {"this_property": ["PBEsol+U single point, 2 runs (36 atoms, 24 k-points, spin-polarised): 44 to 69 s each on 4 vCPUs (Intel Xeon).", "PBEsol+U single point (36 atoms, 100 k-points, spin-polarised): 16 s on 16 vCPUs (AMD EPYC).", "PBEsol+U search for the lowest filling of the orbitals (36 atoms, 9 k-points, spin-polarised, light settings): 3.3 min on 4 vCPUs (Intel Xeon).", "PBEsol+U relaxation (36 atoms, 24 k-points, spin-polarised, 6 steps): 25 s on 16 vCPUs (Intel Xeon).", "PBEsol+U single point with band energies, 3 runs (36 atoms, 100 k-points, spin-polarised): from 36 s (bands at 28 k-points) to 70 s (bands at 22 k-points) on 16 vCPUs, summing to 2.4 min.", "PBEsol+U DFPT Γ-point phonons, permittivity and Born charges with their ground state (36 atoms, 64 k-points, further k-points of its own for the field's response, spin-polarised): 17 min on 16 vCPUs (Intel Xeon).", "Together these used 5.8 vCPU-hours."]}}